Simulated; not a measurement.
{"property": "capture of carriers at a defect's level", "host": "α-quartz SiO₂", "formula": "SiO2", "space_group": "P3_221", "defect": "C on a site of O next to Mg on a site of Si", "symbol": "C_O–Mg_Si", "level": "(0/-1)", "method": "Every value is calculated by DFT, and not measured, in our plane-wave PAW DFT code. Each is under its method's name: the screened hybrid HSE06; DD-r²SCAN, which is r²SCAN with a share of 1/ε∞ = 0.417 of unscreened exact exchange; the middle-range hybrid HISS; or plain r²SCAN, whose gap is too narrow. The cell has 144 sites, on r²SCAN's lattice, with one mean-value k-point and smooth cutoffs centred on 510 eV (HSE06 and HISS) and 540 eV (DD-r²SCAN and r²SCAN). Each charge's start came from a search of many sites, shapes and spins in r²SCAN and HSE06, on an earlier build. HSE06 relaxed those starts. To find two states that a downhill path joins, one charge's structure is then given the other charge and relaxed. Each method relaxed both states at those spins, and followed each along the line through the minima, with closed shells kept unpolarised. Lower electronic states were searched for at both minima's structures, and not at the other points. The points take a looser SCF tolerance than the default, which moved a test's energy by under 0.2 meV. Where the carrier leaves its orbital on the defect, the difference of the two curves is extended as a straight line. Levels have Kumagai and Oba's correction (Phys. Rev. B 89, 195205), and count from that method's own band edges. The ions beyond the cell are added, as a second vibration that a point charge displaces, to the relaxation energies, Huang–Rhys factors, light, barriers and cross-sections. Cross-sections follow Alkauskas, Yan and Van de Walle (Phys. Rev. B 90, 075202), on each method's anharmonic curves. All take HSE06's electron–phonon coupling with the bands within 26 meV of the edge, uncorrected for the cell's charge, and a point charge's Sommerfeld factor at HSE06's harmonic mean mass. That analysis is by our own code. There is no spin–orbit coupling, dispersion term, vibrational entropy or narrowing of the gap by vibrations.", "lab_check": {"result": "This kind missed most of the marks that were set before it was compared with measurements. Only its levels passed. The figures are HSE06's, mostly for Si, Ge and GaN, and no gate oxide or silicon nitride was checked.", "levels": "Passed in HSE06 and DD-r²SCAN, and missed in the other two. 55 of 57 were found, and missed by 0.13 eV on average (10% of the gap), and by up to 0.67. DD-r²SCAN's missed by 0.13, HISS's by 0.18 and r²SCAN's by 0.28. Differences within a host missed by 0.14 eV, which is 90% of their mean size, though those over 0.2 eV had the right sign in 93% of pairs. The only three in oxides (Ga₂O₃ and ZnO) were all about 0.4 eV too shallow (34 to 71% of their depth). HSE06's gaps of GaN and AlN are 8% too narrow, and the other hybrids' 5 to 16% too wide. Oxides' gaps may be further off.", "relaxation_energies": "Missed. 20 were too large by 0.17 eV on average (53% of the measured mean), as an offset and not a factor, and the other hybrids' were larger still. In GaN about 0.07 eV of that comes from how the measured ones are defined. Changes within a host were good to 28%, and those over 0.1 eV had the right sign in 96% of pairs. Ten phonon energies were 37% too low, largely as they leave out the ions beyond the cell.", "light": "Missed. All 16 energies were too low, by 0.45 eV on average (17%; DD-r²SCAN's missed by 12% and HISS's by 11%) and by up to 1.3 in ZnO, though changes over 0.2 eV within a host all had the right sign. Ten widths in GaN were within 11% on average, but their order was unreliable.", "cross_sections": "Missed badly. 30 of 44 got a value. The 16 that release under three times their relaxation energy were off by a median factor of 10, and by up to 10⁵. The other 14 were off by a median factor of about 6,000, and by up to 10¹⁰ or more, nearly all too low, as were all 7 at attractive centres.", "barriers": "Missed. The cross-sections' own had a value for only 11, which missed by 0.02 eV on average, or as much as their size. Of the 16 classical barriers on the curves, 8 were under 0.1 eV, and the rest were 0.12 to 2.3 eV. So a high barrier or a small cross-section here doesn't show that the real capture is slow."}, "known_error": "A random sample, of 69 levels of 25 defects, was repeated in HSE06 in a cell about twice as large, at one k-point. In gaps over 2 eV the levels moved by 0.3% of the gap on average, the relaxation energies by 1.5% of their mean and the barriers by 5% of theirs. In narrower gaps those were 1.3%, 7% and 27%, the last mostly in a few cases. Cross-sections typically moved under twofold, but at worst by over 10⁵ (in Ge). By the later, fuller set of those repeats, about one in nine distances between the minima, and one in seven Huang–Rhys factors, moved by 10% or more. Searching 26 crossings in all coordinates changed their barriers by about 20% of their mean, and lowered 5 by over 0.1 eV. In a small cell, VASP's HSE06 repeated 172 sums of the two relaxation energies to 0.3% of their mean in the wider gaps, and to 0.5% in the narrower. In one more it ended in another electronic state, and was 55% higher. A barrier that rests on an extended curve is rough. Searching 61 defects again, with three times the random moves, found a lower state at 7 of their 183 stable charges (4%).", "definitions": "Q is the mass-weighted distance along the straight line from the higher charge's minimum (x = 0) to the lower's (x = 1). A charge's relaxation energy is its energy at the other's structure above its own minimum. Its phonon energy is from the cell's curvature along Q about that minimum, and its Huang–Rhys factor counts the phonons in its relaxation. A barrier on the curves is the least classical energy at which the two states meet, with the carrier at its band's edge. Tunnelling or a crossing off the line can make a real activation energy far lower, and a repulsive centre's field adds to it. Marcus's is (released − λ)²/4λ, for the mean relaxation energy λ, where the two are within twofold. A capture is inverted if it releases more than the final charge's relaxation energy. Light's energies are vertical ones, between the level and that band's edge. They're given where they lie in the gap and both charges keep the carrier on the defect, and don't show that it glows. A width is at half height, for a Gaussian. It takes one vibration along the line for all those in the cell, and so is narrower than they would give wherever soft and stiff ones both take part. A cross-section is for direct capture by many phonons alone, into one final structure, and is the coefficient over √(3kT/m), with the density-of-states mass. It leaves out capture through excited or hydrogen-like states, other vibrations, Auger capture and light, so a real one can be far larger. The carrier is taken to be in its band, though many oxides trap holes by themselves. A host's atom between the sites, with an empty site beside it, has sometimes just swung aside by about 1 Å, with its bonds whole. A small v is a vacancy.", "notes_with_values_in_HSE06_unless_they_name_another_method": ["Some of these results are doubtful; see the notes after them."], "band_gap_eV": {"HSE06": 7.82, "DD-r²SCAN": 10.58, "HISS": 8.97, "r²SCAN": 6.61}, "level_above_valence_band_eV": {"HSE06": 5.2, "DD-r²SCAN": 7.27, "HISS": 6.13, "r²SCAN": 4.4}, "distance_between_the_minima_u½Å": {"HSE06": 6.84, "DD-r²SCAN": 7.14, "HISS": 7.26, "r²SCAN": 6.6}, "longest_move_of_an_atom_Å": {"HSE06": 0.71, "DD-r²SCAN": 0.72, "HISS": 0.72, "r²SCAN": 0.7}, "part_of_each_relaxation_energy_from_ions_beyond_the_cell_eV": 0.33, "states": [{"charge": 0, "net_spin_μB": 2, "structure_in_HSE06": "One C lies 0.50 Å from a 2-fold site of O, with 1 O at 1.35 Å and 1 Si at 1.85 Å. One Mg lies between the sites, with 4 O at 1.84 to 2.21 Å. A 4-fold site of Si is empty, 1.54 Å from the C and 1.36 Å from the Mg. Those two atoms are 2.84 Å apart.", "relaxation_energy_eV": {"HSE06": 3.21, "DD-r²SCAN": 3.53, "HISS": 3.53, "r²SCAN": 3.05}, "phonon_energy_meV": {"HSE06": 24, "DD-r²SCAN": 23, "HISS": 23, "r²SCAN": 24}, "Huang_Rhys_factor": {"HSE06": 120.0, "DD-r²SCAN": 140.0, "HISS": 140.0, "r²SCAN": 110.0}}, {"charge": -1, "net_spin_μB": 1, "structure_in_HSE06": "One C lies between the sites, with 1 O at 1.45 Å and 2 Si at 1.91 to 2.15 Å. One Mg lies between the sites, with 4 O at 1.83 to 2.40 Å. A 2-fold site of O is empty, 1.12 Å from the C and 2.71 Å from the Mg. A 4-fold site of Si is empty, 2.09 Å from the C and 1.10 Å from the Mg. The two empty sites are 1.62 Å apart. Those two atoms are 3.05 Å apart.", "relaxation_energy_eV": {"HSE06": 1.98, "DD-r²SCAN": 1.91, "HISS": 1.96, "r²SCAN": 1.87}, "phonon_energy_meV": {"HSE06": 32, "DD-r²SCAN": 29, "HISS": 31, "r²SCAN": 31}, "Huang_Rhys_factor": {"HSE06": 55.0, "DD-r²SCAN": 57.0, "HISS": 56.0, "r²SCAN": 53.0}}], "electron_capture": {"reaction": "C_O–Mg_Si(0) + e⁻ → C_O–Mg_Si(-1)", "centre": "neutral", "energy_released_eV": {"HSE06": 2.62, "DD-r²SCAN": 3.31, "HISS": 2.84, "r²SCAN": 2.2}, "barrier_on_the_curves_eV": {"DD-r²SCAN": "not found, as the level stops moving", "r²SCAN": 0.04}, "Marcus's_barrier_eV": {"HSE06": 0.0, "DD-r²SCAN": 0.03, "HISS": 0.0, "r²SCAN": 0.01}, "emitted_light_eV": {"HSE06": 0.64, "DD-r²SCAN": 1.4, "HISS": 0.88, "r²SCAN": 0.33}, "its_width_at_0_K_eV": {"DD-r²SCAN": 0.54, "HISS": 0.53}, "absorbed_light_that_frees_the_carrier_eV": {"HSE06": 5.83, "DD-r²SCAN": 6.84, "HISS": 6.37, "r²SCAN": 5.25}, "doubts_on_the_cross_section": "With the coupling at C_O–Mg_Si(0) instead, HSE06 gives 5.3e-20 cm².", "direct_multiphonon_cross_section_at_300_K_cm²": {"HSE06": 8.2e-15, "HISS": 1.2e-15, "r²SCAN": 5e-14}, "its_range_among_the_hybrids_in_decades": 0.8, "in_HSE06": {"coupling_eV_per_u½Å": 0.042, "coupling_taken_at": "C_O–Mg_Si(-1)", "Sommerfeld_factor_at_300_K": 1.0, "coefficient_at_300_K_cm³_per_s": 1.4e-07, "cross_section_cm²": {"150 K": 8.7e-15, "450 K": 8.9e-15}, "its_activation_energy_near_300_K_eV": 0.0}}, "hole_capture": {"reaction": "C_O–Mg_Si(-1) + h⁺ → C_O–Mg_Si(0)", "centre": "attractive", "energy_released_eV": {"HSE06": 5.2, "DD-r²SCAN": 7.27, "HISS": 6.13, "r²SCAN": 4.4}, "barrier_rests_on_an_extended_curve_in": "HSE06, DD-r²SCAN, HISS and r²SCAN", "barrier_on_the_curves_eV": {"DD-r²SCAN": "over 2.5"}, "Marcus's_barrier_eV": {"HSE06": 0.66, "DD-r²SCAN": 1.9, "HISS": 1.05, "r²SCAN": 0.39}, "emitted_light_eV": {"HSE06": 1.99, "DD-r²SCAN": 3.74, "HISS": 2.61, "r²SCAN": 1.36}, "its_width_at_0_K_eV": {"HSE06": 0.69, "DD-r²SCAN": 0.75, "HISS": 0.73, "r²SCAN": 0.64}, "absorbed_light_that_frees_the_carrier_eV": {"HSE06": 7.18, "DD-r²SCAN": 9.18, "HISS": 8.09, "r²SCAN": 6.27}, "doubts_on_the_cross_section": "An attractive centre often captures much faster through its hydrogen-like states.", "direct_multiphonon_cross_section_at_300_K_cm²": {"HSE06": 4.2e-19, "DD-r²SCAN": "under 1e-24", "HISS": 1e-21, "r²SCAN": 1.2e-16}, "in_HSE06": {"coupling_eV_per_u½Å": 0.0046, "coupling_taken_at": "C_O–Mg_Si(0)", "Sommerfeld_factor_at_300_K": 63.0, "coefficient_at_300_K_cm³_per_s": 2.4e-12, "cross_section_cm²": {"150 K": 1.7e-19, "450 K": 1.4e-18}, "its_activation_energy_near_300_K_eV": 0.06}}, "agreement_between_methods": {"the_level_lies": {"in the gap's upper half": "HSE06, DD-r²SCAN, HISS and r²SCAN"}, "the_lower_barrier_on_the_curves_is": {"the electron's": "HSE06, HISS and r²SCAN"}, "the_electron's_capture_is": {"inverted": "HSE06, DD-r²SCAN, HISS and r²SCAN"}, "the_hole's_capture_is": {"inverted": "HSE06, DD-r²SCAN, HISS and r²SCAN"}, "range_of_λ_among_the_hybrids_as_percent_of_its_mean": 5}, "atoms_in_HSE06": {"orbital_that_takes_the_carrier": "By Löwdin's projections at x = 0.5 and one k-point, which can make like atoms differ, it has 67% on C1 (mostly p), 7% on O1 (mostly p), 6% on Si1 (mostly p) and 6% on Si2 (mostly p), and 1% on the half of the atoms that is furthest from the defect.", "bonds_and_near_distances_that_change_most_Å_from_0_to_-1": ["Si2–C1 3.322 → 2.152", "O4–Mg1 2.210 → 2.397", "Si2–O7 1.601 → 1.745", "O1–Mg1 2.132 → 2.003", "O1–C1 1.348 → 1.448", "Si1–C1 1.846 → 1.908"], "columns": "atom | place at x = 0, in Å from the defect's middle | move to x = 1, in Å | moments at x = 0 and 1, in μB | Bader charges likewise", "nearest_atoms": ["C1 | 0.79 -0.27 1.19 | 0.16 0.43 0.54 | 1.33 0.67 | -0.13 -0.78", "Mg1 | -0.87 0.35 -1.03 | 0.21 -0.03 0.18 | 0.02 0.01 | 1.76 1.76", "O1 | -0.33 0.46 1.03 | 0.06 0.14 0.07 | 0.24 0.11 | -1.46 -1.46", "O2 | 0.86 0.66 -1.60 | 0.14 0.00 0.04 | 0.02 0.01 | -1.65 -1.66", "O3 | -1.21 -1.45 -0.83 | 0.01 0.02 0.01 | 0.01 0.00 | -1.65 -1.66", "Si1 | 1.43 -1.95 1.65 | 0.03 0.26 0.10 | 0.19 0.08 | 3.26 3.17", "O4 | -1.79 1.74 -2.48 | 0.02 -0.05 0.00 | 0.00 0.00 | -1.70 -1.70", "O5 | 1.02 0.55 4.15 | -0.02 -0.06 0.17 | 0.01 0.02 | -1.68 -1.68", "Si2 | 1.58 1.93 3.55 | -0.08 -0.33 -0.32 | 0.02 0.02 | 3.35 3.29", "O6 | 3.00 1.72 2.84 | 0.08 -0.11 -0.05 | 0.01 0.01 | -1.68 -1.68", "O7 | 1.64 3.01 4.72 | 0.07 -0.21 -0.25 | 0.00 0.00 | -1.67 -1.66"]}, "curves_in_HSE06": {"columns": "x | Q in u½Å | the cell's energy in eV above its own minimum, of C_O–Mg_Si(0) | of C_O–Mg_Si(-1). Brackets mark a point that the curve leaves out, as one charge's electrons are changing their state there or before it, and a dash one that wasn't obtained.", "points": ["-0.83 | -5.69 | 2.615 | –", "-0.62 | -4.27 | 1.417 | –", "-0.42 | -2.88 | 0.616 | (2.971)", "-0.21 | -1.46 | 0.151 | 2.232", "0.00 | 0.00 | 0.000 | 1.644", "0.17 | 1.14 | 0.087 | 1.274", "0.33 | 2.28 | 0.340 | 0.947", "0.50 | 3.42 | 0.751 | 0.640", "0.67 | 4.56 | 1.313 | 0.350", "0.83 | 5.70 | 2.022 | 0.110", "1.00 | 6.84 | 2.883 | 0.000", "1.20 | 8.22 | (4.103) | 0.285", "1.28 | 8.76 | (4.611) | 0.637", "1.38 | 9.47 | – | 1.465", "1.48 | 10.10 | – | 2.682"]}, "host_crystal": {"primitive_cell_Å": ["4.9192 0.0000 0.0000", "-2.4596 4.2602 0.0000", "0.0000 0.0000 5.4160"], "supercell_matrix": [[-2, 1, 0], [-2, -3, 0], [2, 1, 2]], "nearest_image_Å": 13, "means_over_directions_in_r²SCAN": {"optical_permittivity": 2.4, "static_permittivity": 4.5, "mean_longitudinal_optical_phonon_meV": 124}, "masses_of_one_band_and_valley_in_HSE06": {"electron": {"density_of_states": 0.49, "harmonic_mean": 0.49}, "hole": {"density_of_states": 4.2, "harmonic_mean": 3.0}}}, "notes_on_the_results": {"notes_with_values_in_HSE06_unless_they_name_another_method": ["In C_O–Mg_Si(0), Mg has left its site.", "In the search for starts C_O–Mg_Si(0) had another spin within 0.1 eV, so its spin is undecided.", "At the other charge's structure C_O–Mg_Si(0) has a lower electronic state than the one whose values are given: by 0.78 eV in r²SCAN (net spin 0 μB).", "This C_O–Mg_Si(-1) lies 0.06 eV above the lowest that was found at that charge, and so is metastable. The level between the two charges' lowest states is at 5.14 eV from the valence band's edge.", "In C_O–Mg_Si(-1), C has left its site.", "In C_O–Mg_Si(-1), Mg has left its site.", "In HSE06, DD-r²SCAN, HISS and r²SCAN an atom moves by over 0.6 Å, so one straight vibration describes the change only roughly.", "In DD-r²SCAN the level stops moving along the line before it reaches the conduction band. An excited state, which an extended curve may follow, or other motions could still take it there, so this doesn't show that electrons are captured slowly.", "A level that involves a strongly relaxed state can depend on the cell. "]}, "run_times": ["HSE06 relaxation and search for lower electronic states in our DFT code, 4 runs (144 atoms): 20 to 28 s each on one H100.", "HSE06 in our DFT code: both charges' relaxations, the points of both curves, and the searches for lower electronic states (144 atoms): 156 s on one H100.", "HSE06 relaxation of the perfect supercell, and band edges in the primitive cell, in our DFT code (144 atoms): 15 s on one H200.", "HSE06 electron–phonon couplings with the band edges in our DFT code (144 atoms): 135 s on one H100.", "DD-r²SCAN in our DFT code: both charges' relaxations, the points of both curves, and the searches for lower electronic states (144 atoms): 340 s on one H100.", "DD-r²SCAN relaxation of the perfect supercell, and band edges in the primitive cell, in our DFT code (144 atoms): 14 s on one H200.", "HISS in our DFT code: both charges' relaxations, the points of both curves, and the searches for lower electronic states (144 atoms): 242 s on one H100.", "HISS relaxation of the perfect supercell, and band edges in the primitive cell, in our DFT code (144 atoms): 24 s on one H200.", "r²SCAN in our DFT code: both charges' relaxations, the points of both curves, and the searches for lower electronic states (144 atoms): 651 s on 32 vCPUs (Intel Xeon 6975P-C).", "r²SCAN relaxation of the perfect supercell, and band edges in the primitive cell, in our DFT code (144 atoms): 10 s on 32 vCPUs (AMD EPYC)."]}